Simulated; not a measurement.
{"material": "amorphous Tm₂O₃ on monolayer WS₂", "family": "amorphous insulators on monolayer channels", "design": {"channel": "WS2", "host": "Tm", "guest": null, "share": 0.3, "nitrogen": 0}, "what": "one periodic stack of partly crystallised Tm₂O₃ and monolayer WS₂, with two interfaces", "formula": "Tm44W12H8O70S24", "method": "A stack is periodic, with one perfect trigonal prismatic sheet of 12 formula units between the two faces of a film of the insulator. The film was melted and quenched alone by the learned potential PET-MAD, with every mass set to 25 u, and four hydrogens on each face, which extra anions balance (two H₂O in an oxide). Restraints kept it within 21 Å, the anions apart, and each hydrogen on an anion near its face. That potential, with D3's dispersion, laid the sheet on the film and set the stack's height. Then r²SCAN+rVV10 relaxed its atoms for up to about eight steps at Γ, and r²SCAN at one other k-point lined up the sheet and the film's middle by the potentials at their atoms. The insulator's edges are medians over 6 cells of the glass alone, which PET-MAD quenched and r²SCAN relaxed. They are from PBE0 with 1/ε∞ of exact exchange, in one snapshot of PET-MAD's zero-point and 300 K vibrations. The sheet is cut from the 2H crystal, as r²SCAN+rVV10 relaxes that. Its edges are the free sheet's in HSE06, each moved as spin–orbit coupling moves r²SCAN's. The code is our DFT code, but for the crystal, the spin–orbit shifts and the glass's ε∞, which are VASP's.", "check_against_measurements": {"summary": "This method failed its check, against 20 barriers for holes by photoemission on MoS₂ and WS₂ of one or more layers. A change of insulator was 1.31 eV off (root mean square), where 0.5 was allowed and predicting no change gives 1.28. The values were 1.0 eV off, and the worst, one each of TiO₂ and ZnO, 2.5 eV. Three changes of channel on silica were 0.95 eV off, against 0.57. Six conduction edges by internal photoemission were from 0.4 eV too low to 1.4 eV too high. These figures are from before hydrogen was tethered to the anions in the melt. The channel's gap, which the barrier for electrons subtracts, is unchecked, as are the density, the permittivity and the bonds.", "properties": {}}, "known_limit": "Where our DFT code holds a lanthanide's 4f shell in the core, it uses pslibrary's PAW files with an added f projector. That projector was set by agreement with VASP, so a repeat in VASP isn't wholly independent.", "caveats": ["The barriers rest on the dipoles of the film's faces, which the potential and the assumed amount of hydrogen set, and the standard errors leave that out. The potential feels no long-range field, and nothing keeps a film unpolarised. So a stack's barriers are for the film's middle, between faces whose own can differ by 2 eV. An insulator that is grown on a sheet may meet it quite differently, and its screening of the sheet's gap isn't included.", "A stack has a gap if r²SCAN gives it over 0.3 eV at its one k-point. The others are averaged in, and the mean is unsound if they are the majority.", "The learned potential treated Tm as Lu. DFT has Tm with its 4f shell in the core, so the edges leave out any 4f levels.", "By our own rule, a cell is partly crystallised if its cations' strongest Bragg peak is over half a perfect crystal's. Glassy ones have 0.15 to 0.4 of it, and some lie between.", "The hybrid's gaps of these glasses can miss those of real films by about 2 eV either way. Silica's is 9.9 eV against a measured 8.9 (Afanas'ev and Stesmans, 2000).", "The quick quench leaves defects in some films, such as molecules of water, or silicon with under four anions."], "this_stack": {"electron_barrier_ev": 2.73, "hole_barrier_ev": 0.836, "r2scan_gap_at_one_k_point_ev": 1.543}, "mean_of_all_stacks": {"electron_barrier_ev": 2.866, "hole_barrier_ev": 0.7, "percent_with_a_gap": 100.0}, "partly_crystallised": true, "strongest_bragg_peak_of_the_cations": 0.588, "closest_pair_across_without_hydrogen": {"atoms": "S–O", "angstrom": 2.92}, "hydrogens_on_no_anion": 0, "oxygens_with_two_or_more_hydrogens": 0, "quench_ps": 14.7, "structure_from_learned_potential": {"lattice_angstrom": [[10.97, 0.0, 0.0], [-5.485, 9.5, 0.0], [0.0, 0.0, 25.482]], "sites_fractional": [["W", 0.1708, 0.6862, 0.0619], ["S", 0.8354, 0.3511, 0.0016], ["S", 0.8358, 0.3537, 0.1234], ["W", 0.3355, 0.0188, 0.0627], ["S", 0.0021, 0.6855, 0.0007], ["S", 0.0031, 0.689, 0.1201], ["W", 0.1694, 0.1856, 0.0621], ["S", 0.8333, 0.852, 0.0009], ["S", 0.8352, 0.8524, 0.1242], ["W", 0.3352, 0.5196, 0.0629], ["S", 0.0021, 0.1857, 0.0014], ["S", 0.0032, 0.1835, 0.1231], ["W", 0.502, 0.8527, 0.063], ["S", 0.1682, 0.5175, 0.0014], ["S", 0.1682, 0.5203, 0.1244], ["W", 0.5024, 0.3529, 0.0631], ["S", 0.1698, 0.0195, 0.0011], ["S", 0.1687, 0.0193, 0.1234], ["W", 0.6686, 0.6859, 0.063], ["S", 0.3365, 0.3533, 0.0014], ["S", 0.3348, 0.3532, 0.1238], ["W", 0.8346, 0.018, 0.0627], ["S", 0.5021, 0.6858, 0.0016], ["S", 0.5017, 0.6861, 0.1241], ["W", 0.6685, 0.1853, 0.0631], ["S", 0.3366, 0.8532, 0.0011], ["S", 0.3345, 0.8524, 0.124], ["W", 0.834, 0.5182, 0.0618], ["S", 0.5025, 0.1862, 0.0018], ["S", 0.5009, 0.1855, 0.1244], ["W", 0.0012, 0.8548, 0.0615], ["S", 0.6677, 0.5189, 0.0014], ["S", 0.6701, 0.5198, 0.1243], ["W", 0.0025, 0.3519, 0.0632], ["S", 0.6682, 0.0195, 0.0016], ["S", 0.6692, 0.0198, 0.1244], ["Tm", 0.5103, 0.6596, 0.7967], ["Tm", 0.4593, 0.5378, 0.49], ["O", 0.9236, 0.4145, 0.3075], ["O", 0.2395, 0.7581, 0.4626], ["O", 0.2258, 0.4277, 0.287], ["O", 0.7058, 0.9815, 0.2495], ["O", 0.1489, 0.5234, 0.6612], ["O", 0.9817, 0.9462, 0.652], ["O", 0.2939, 0.2882, 0.4057], ["Tm", 0.542, 0.074, 0.3918], ["O", 0.7986, 0.5479, 0.5644], ["O", 0.3186, 0.0582, 0.6493], ["O", 0.8607, 0.2962, 0.6028], ["Tm", 0.9574, 0.3294, 0.6751], ["O", 0.579, 0.4206, 0.2936], ["Tm", 0.7954, 0.5016, 0.2883], ["O", 0.5996, 0.1254, 0.4706], ["O", 0.7488, 0.1704, 0.3605], ["O", 0.3283, 0.2699, 0.2434], ["Tm", 0.8888, 0.7576, 0.3833], ["Tm", 0.1147, 0.1997, 0.4758], ["O", 0.3592, 0.9608, 0.541], ["Tm", 0.8706, 0.0696, 0.3858], ["O", 0.9638, 0.599, 0.2271], ["O", 0.5509, 0.3466, 0.6805], ["O", 0.4762, 0.8265, 0.7683], ["O", 0.4493, 0.6956, 0.5311], ["O", 0.1726, 0.2583, 0.6392], ["O", 0.5574, 0.2873, 0.7895], ["O", 0.5996, 0.5778, 0.7459], ["Tm", 0.7732, 0.185, 0.5327], ["O", 0.0822, 0.8355, 0.577], ["O", 0.9042, 0.1493, 0.7231], ["O", 0.6756, 0.8399, 0.6803], ["Tm", 0.5598, 0.7467, 0.387], ["O", 0.7985, 0.6198, 0.6692], ["O", 0.3847, 0.8013, 0.6349], ["Tm", 0.7201, 0.4647, 0.7471], ["Tm", 0.4649, 0.202, 0.2633], ["O", 0.8273, 0.3936, 0.7003], ["O", 0.4524, 0.8637, 0.3708], ["O", 0.1108, 0.8591, 0.3543], ["Tm", 0.0939, 0.5028, 0.2548], ["O", 0.3218, 0.9797, 0.2577], ["O", 0.4644, 0.5406, 0.3474], ["Tm", 0.229, 0.4581, 0.5962], ["Tm", 0.5355, 0.407, 0.3814], ["O", 0.8735, 0.7163, 0.2985], ["Tm", 0.0905, 0.8219, 0.2669], ["Tm", 0.8154, 0.8807, 0.2704], ["O", 0.9631, 0.1206, 0.3101], ["O", 0.5759, 0.0797, 0.6918], ["O", 0.1464, 0.5841, 0.5594], ["O", 0.9107, 0.0993, 0.509], ["Tm", 0.4701, 0.8793, 0.4965], ["Tm", 0.5661, 0.7748, 0.6053], ["O", 0.3274, 0.0279, 0.4355], ["Tm", 0.3788, 0.2749, 0.8235], ["O", 0.0113, 0.9383, 0.7582], ["Tm", 0.8702, 0.7465, 0.604], ["Tm", 0.9002, 0.3844, 0.3922], ["Tm", 0.1643, 0.7184, 0.6206], ["O", 0.1989, 0.7061, 0.2907], ["O", 0.6189, 0.9781, 0.5634], ["O", 0.7711, 0.8537, 0.3542], ["Tm", 0.4379, 0.1476, 0.7226], ["Tm", 0.2332, 0.4328, 0.3727], ["O", 0.4534, 0.1837, 0.3486], ["Tm", 0.3203, 0.7, 0.712], ["O", 0.5487, 0.3896, 0.4703], ["O", 0.2174, 0.1087, 0.5214], ["Tm", 0.2273, 0.0781, 0.3795], ["Tm", 0.1651, 0.0627, 0.6046], ["Tm", 0.0733, 0.1147, 0.7116], ["O", 0.7317, 0.7773, 0.5583], ["Tm", 0.8051, 0.8749, 0.4876], ["Tm", 0.677, 0.9867, 0.7318], ["O", 0.3375, 0.536, 0.7477], ["O", 0.9004, 0.4205, 0.476], ["O", 0.3097, 0.9981, 0.7907], ["O", 0.03, 0.9718, 0.2408], ["O", 0.8824, 0.6566, 0.7788], ["O", 0.9355, 0.7526, 0.4688], ["O", 0.2336, 0.4008, 0.5133], ["O", 0.0291, 0.2806, 0.4131], ["Tm", 0.4171, 0.4352, 0.696], ["Tm", 0.8137, 0.1858, 0.2734], ["O", 0.9883, 0.2925, 0.2228], ["Tm", 0.1483, 0.5408, 0.4805], ["O", 0.1606, 0.7546, 0.7075], ["O", 0.6606, 0.6625, 0.4417], ["O", 0.6857, 0.2816, 0.2383], ["Tm", 0.1062, 0.1953, 0.2441], ["Tm", 0.4848, 0.0297, 0.6145], ["O", 0.2894, 0.2369, 0.7448], ["O", 0.4343, 0.5511, 0.6261], ["Tm", 0.1602, 0.8823, 0.4967], ["O", 0.73, 0.8587, 0.793], ["O", 0.017, 0.0064, 0.4209], ["Tm", 0.7831, 0.5306, 0.4844], ["O", 0.7784, 0.5065, 0.382], ["O", 0.603, 0.7001, 0.2427], ["O", 0.6676, 0.9225, 0.4432], ["O", 0.4448, 0.4892, 0.8546], ["O", 0.5904, 0.2303, 0.5707], ["Tm", 0.4427, 0.4934, 0.2664], ["Tm", 0.8099, 0.7742, 0.7246], ["Tm", 0.726, 0.3969, 0.6264], ["Tm", 0.2317, 0.7563, 0.373], ["O", 0.2853, 0.166, 0.8882], ["Tm", 0.0941, 0.813, 0.773], ["Tm", 0.4509, 0.1774, 0.5053], ["O", 0.3613, 0.5922, 0.4314], ["O", 0.1142, 0.5429, 0.3907], ["H", 0.7132, 0.2927, 0.2016], ["H", 0.5867, 0.7765, 0.232], ["H", 0.3507, 0.9107, 0.2642], ["H", 0.9428, 0.604, 0.1905], ["H", 0.2406, 0.0997, 0.9158], ["H", 0.424, 0.4846, 0.8914], ["H", 0.8168, 0.8979, 0.8123], ["H", 0.3769, 0.9782, 0.8071]]}, "structure_after_r2scan": {"lattice_angstrom": [[10.97, 0.0, 0.0], [-5.485, 9.5, 0.0], [0.0, 0.0, 25.482]], "sites_fractional": [["W", 0.0916, 0.6659, 0.0533], ["S", 0.7576, 0.3314, 0.9921], ["S", 0.7592, 0.333, 0.1145], ["W", 0.2583, 0.9998, 0.0537], ["S", 0.9242, 0.6658, 0.9916], ["S", 0.9233, 0.6671, 0.1132], ["W", 0.0907, 0.1657, 0.0531], ["S", 0.7564, 0.8317, 0.9916], ["S", 0.7585, 0.8333, 0.1152], ["W", 0.2577, 0.4988, 0.054], ["S", 0.9241, 0.1655, 0.9914], ["S", 0.9231, 0.1639, 0.1149], ["W", 0.4245, 0.8327, 0.0541], ["S", 0.0918, 0.4988, 0.9921], ["S", 0.0914, 0.4995, 0.1154], ["W", 0.4242, 0.3317, 0.0541], ["S", 0.092, 0.9999, 0.9916], ["S", 0.0909, 0.9995, 0.1147], ["W", 0.5912, 0.6653, 0.054], ["S", 0.2588, 0.3331, 0.9921], ["S", 0.2564, 0.3313, 0.1156], ["W", 0.7574, 0.9988, 0.0533], ["S", 0.4245, 0.6657, 0.9926], ["S", 0.4245, 0.6655, 0.1157], ["W", 0.5909, 0.1649, 0.0541], ["S", 0.2585, 0.833, 0.9921], ["S", 0.2569, 0.8323, 0.1155], ["W", 0.7566, 0.4985, 0.0531], ["S", 0.4257, 0.1663, 0.9926], ["S", 0.4247, 0.1653, 0.1161], ["W", 0.9245, 0.8341, 0.0528], ["S", 0.5897, 0.4981, 0.9921], ["S", 0.5911, 0.4987, 0.1158], ["W", 0.9254, 0.3318, 0.0536], ["S", 0.5901, 0.9988, 0.9921], ["S", 0.5919, 0.9988, 0.1158], ["Tm", 0.5373, 0.661, 0.8034], ["Tm", 0.4764, 0.5406, 0.4901], ["O", 0.9466, 0.4221, 0.306], ["O", 0.2598, 0.7636, 0.4653], ["O", 0.2466, 0.4318, 0.2884], ["O", 0.7359, 0.9934, 0.2428], ["O", 0.1716, 0.5295, 0.6652], ["O", 0.0054, 0.9461, 0.6583], ["O", 0.3189, 0.3011, 0.4107], ["Tm", 0.5633, 0.0846, 0.3941], ["O", 0.8266, 0.5527, 0.5685], ["O", 0.3415, 0.0642, 0.6531], ["O", 0.8862, 0.2999, 0.6059], ["Tm", 0.9844, 0.327, 0.6788], ["O", 0.6029, 0.4331, 0.2945], ["Tm", 0.8199, 0.5134, 0.2888], ["O", 0.6229, 0.1317, 0.4731], ["O", 0.7704, 0.1789, 0.3598], ["O", 0.3586, 0.288, 0.2388], ["Tm", 0.9105, 0.7667, 0.3847], ["Tm", 0.1355, 0.2054, 0.4787], ["O", 0.3826, 0.9671, 0.5431], ["Tm", 0.8897, 0.0768, 0.3881], ["O", 0.9963, 0.6165, 0.2245], ["O", 0.5793, 0.3472, 0.687], ["O", 0.5016, 0.8266, 0.7739], ["O", 0.4713, 0.6956, 0.5342], ["O", 0.1872, 0.2615, 0.6436], ["O", 0.5808, 0.2866, 0.7955], ["O", 0.6294, 0.5804, 0.7522], ["Tm", 0.7933, 0.188, 0.5361], ["O", 0.1038, 0.8425, 0.5805], ["O", 0.9277, 0.1472, 0.7292], ["O", 0.6973, 0.8385, 0.6846], ["Tm", 0.5808, 0.756, 0.3876], ["O", 0.8269, 0.62, 0.6739], ["O", 0.4057, 0.8038, 0.6363], ["Tm", 0.748, 0.4641, 0.7531], ["Tm", 0.4873, 0.2147, 0.2654], ["O", 0.8535, 0.3919, 0.7049], ["O", 0.4753, 0.8755, 0.3714], ["O", 0.1348, 0.8702, 0.3552], ["Tm", 0.1187, 0.5137, 0.2557], ["O", 0.351, 0.99, 0.2577], ["O", 0.4841, 0.5484, 0.3483], ["Tm", 0.2537, 0.4664, 0.6003], ["Tm", 0.5624, 0.4223, 0.3842], ["O", 0.8998, 0.729, 0.2984], ["Tm", 0.1181, 0.833, 0.2687], ["Tm", 0.8438, 0.8944, 0.2712], ["O", 0.9782, 0.1253, 0.3096], ["O", 0.5956, 0.0754, 0.6955], ["O", 0.1707, 0.5933, 0.5632], ["O", 0.9299, 0.101, 0.5101], ["Tm", 0.49, 0.88, 0.4991], ["Tm", 0.5889, 0.7788, 0.6089], ["O", 0.3506, 0.0328, 0.4371], ["Tm", 0.3972, 0.2678, 0.8274], ["O", 0.0397, 0.9399, 0.7649], ["Tm", 0.891, 0.7499, 0.6081], ["Tm", 0.9217, 0.3928, 0.3928], ["Tm", 0.1829, 0.7219, 0.6267], ["O", 0.2228, 0.7149, 0.2928], ["O", 0.6399, 0.98, 0.5656], ["O", 0.7928, 0.8626, 0.3542], ["Tm", 0.4617, 0.1468, 0.727], ["Tm", 0.2545, 0.442, 0.3752], ["O", 0.4739, 0.1972, 0.3506], ["Tm", 0.3523, 0.7018, 0.7144], ["O", 0.5741, 0.3959, 0.4728], ["O", 0.2395, 0.1138, 0.5238], ["Tm", 0.2504, 0.0884, 0.3832], ["Tm", 0.1863, 0.0677, 0.6088], ["Tm", 0.0991, 0.116, 0.7178], ["O", 0.7513, 0.7764, 0.56], ["Tm", 0.8249, 0.8771, 0.4898], ["Tm", 0.701, 0.9872, 0.7369], ["O", 0.3661, 0.5385, 0.7538], ["O", 0.9232, 0.4297, 0.4769], ["O", 0.3328, 0.0184, 0.8035], ["O", 0.0596, 0.9851, 0.2411], ["O", 0.9126, 0.659, 0.784], ["O", 0.955, 0.7592, 0.4708], ["O", 0.2526, 0.4081, 0.5154], ["O", 0.0501, 0.2871, 0.4148], ["Tm", 0.4478, 0.4405, 0.7019], ["Tm", 0.8361, 0.1938, 0.2723], ["O", 0.0171, 0.3019, 0.2204], ["Tm", 0.1656, 0.5455, 0.4846], ["O", 0.1996, 0.7679, 0.7146], ["O", 0.6799, 0.6632, 0.4392], ["O", 0.705, 0.2898, 0.238], ["Tm", 0.1347, 0.2098, 0.247], ["Tm", 0.5061, 0.032, 0.6175], ["O", 0.3172, 0.2406, 0.7486], ["O", 0.4549, 0.5592, 0.634], ["Tm", 0.1812, 0.8878, 0.5006], ["O", 0.7569, 0.8594, 0.7977], ["O", 0.0374, 0.0124, 0.4224], ["Tm", 0.8058, 0.5378, 0.4889], ["O", 0.8037, 0.516, 0.3798], ["O", 0.6261, 0.7121, 0.2402], ["O", 0.6881, 0.9269, 0.4444], ["O", 0.4638, 0.4832, 0.8601], ["O", 0.6165, 0.2344, 0.5735], ["Tm", 0.4683, 0.5077, 0.2675], ["Tm", 0.8383, 0.7764, 0.7294], ["Tm", 0.7541, 0.4002, 0.6313], ["Tm", 0.2547, 0.7671, 0.377], ["O", 0.2836, 0.175, 0.8971], ["Tm", 0.1239, 0.8154, 0.7807], ["Tm", 0.4753, 0.1838, 0.5088], ["O", 0.3837, 0.6055, 0.4325], ["O", 0.1348, 0.5504, 0.3914], ["H", 0.7245, 0.2962, 0.2007], ["H", 0.618, 0.794, 0.23], ["H", 0.3778, 0.9205, 0.2669], ["H", 0.9667, 0.6245, 0.1895], ["H", 0.2148, 0.0774, 0.901], ["H", 0.4205, 0.4703, 0.8941], ["H", 0.8451, 0.9009, 0.8164], ["H", 0.4018, 0.0005, 0.82]]}, "definitions": "The barrier for holes is the channel's valence edge less the insulator's, and that for electrons is the insulator's conduction edge less the channel's. By our own rule, the glass's valence edge passes over one filled level for every 20 anions, which in oxides usually puts it 0.2 to 0.7 eV under the highest, and with nitrogen can put it further. Its conduction edge passes over up to as many empty levels that are spread over fewer than ten atoms.", "run_times": ["r²SCAN and HSE06 on the channel in our DFT code, 2 runs (3 to 12 atoms): 22 to 28 s each on 16 vCPUs (AMD EPYC, Intel Xeon).", "melt, quench and vibrations of the glass with PET-MAD, 6 runs (100 atoms): 1,040 to 2,305 s each on 4 vCPUs (AMD EPYC, Intel Xeon).", "r²SCAN relaxation of the glass in our DFT code, 6 runs (100 atoms): 101 to 878 s each on 16 vCPUs (AMD EPYC, Intel Xeon).", "levels of the glass in our DFT code, once with HSE06 and twice with dielectric-dependent PBE0, 6 runs (100 atoms): 205 to 472 s each on 16 vCPUs (AMD EPYC, Intel Xeon).", "melt and quench of the film with PET-MAD, 16 runs (122 atoms): 722 to 2,474 s each on 4 vCPUs (AMD EPYC, Intel Xeon).", "relaxation of the sheet on the film with PET-MAD and D3, 16 runs (158 atoms): 423 to 664 s each on 4 vCPUs (AMD EPYC).", "r²SCAN+rVV10 relaxation of the stack in our DFT code, 16 runs (158 atoms): 76 to 179 s each on 16 vCPUs (AMD EPYC, Intel Xeon)."]}